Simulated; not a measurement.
{"material": "amorphous In₄₈Zn₂₆Zr₂₆ oxide", "nominal_atomic_percent": {"In": 19.2, "O": 60.0, "Zn": 10.4, "Zr": 10.4}, "how_its_cells_were_made": "The learned potential PET-MAD-S 1.6 cooled 6 melts of about 102 atoms (starting temperature 3500 to 4300 K) at 78 to 95 K/ps, with its pressure corrected to DFT's, to 45% of their starting temperature, and then to 300 K in a few ps. VASP, in r²SCAN+rVV10 without spin, then relaxed each glass's atoms and volume at 0 K. Springs kept the hot anions from pairing. So fast a quench leaves more disorder than a real glass has, and the composition may really crystallise or unmix.", "cell": "Number 3 of 6. One cell's values scatter about the glass's.", "atoms_in_the_cell": {"In": 18, "O": 59, "Zn": 10, "Zr": 11}, "structure": {"method": "A learned potential's quench, last relaxed in r²SCAN+rVV10 by our DFT code.", "cubic_cell_side_angstrom": 10.792, "positions_angstrom": {"In": [[8.82, 1.04, 6.09], [6.99, 1.25, 8.66], [5.86, 6.7, 10.17], [9.17, 8.69, 4.84], [2.58, 2.5, 8.25], [10.13, 1.24, 9.55], [6.44, 2.82, 5.19], [1.85, 5.16, 10.79], [1.81, 2.46, 2.49], [10.28, 0.06, 1.97], [8.02, 9.26, 10.41], [5.85, 4.57, 2.36], [4.46, 3.3, 10.63], [4.69, 10.18, 9.43], [3.2, 4.09, 4.95], [9.52, 6.61, 9.07], [0.05, 3.75, 6.95], [2.18, 0.37, 0.04]], "O": [[6.85, 0.35, 2.34], [5.63, 10.62, 7.54], [7.85, 7.22, 6.18], [6.69, 4.67, 6.31], [5.38, 5.69, 8.36], [0.57, 2.72, 8.74], [1.19, 9.64, 1.27], [9.56, 9.19, 2.9], [7.81, 3.89, 1.58], [1.74, 8.04, 3.63], [7.48, 2.42, 7.03], [2.41, 6.74, 9.43], [10.49, 7.08, 5.01], [7.77, 10.04, 5.71], [7.24, 8.1, 3.73], [2.86, 9.97, 5.01], [2.21, 2.36, 4.52], [10.11, 4.37, 5.06], [3.08, 9.31, 10.32], [3.14, 4.25, 9.24], [0.27, 7.8, 8.3], [2.85, 1.06, 6.87], [9.81, 7.97, 10.74], [3.24, 0.79, 2.02], [10.71, 1.79, 6.23], [9.46, 6.04, 2.43], [8.27, 2.24, 4.42], [8.37, 2.46, 9.94], [8.89, 0.29, 8.11], [9.01, 0.13, 0.32], [9.36, 2.06, 2.08], [5.64, 2.54, 1.35], [2.17, 4.29, 6.86], [10.75, 9.78, 6.06], [9.27, 5.0, 7.68], [4.91, 3.4, 3.88], [6.49, 0.08, 10.31], [5.54, 0.86, 4.69], [2.63, 7.37, 6.54], [2.78, 3.67, 1.11], [3.65, 1.36, 9.73], [0.64, 10.3, 9.43], [0.68, 1.64, 0.7], [10.5, 4.94, 10.46], [5.04, 5.3, 0.6], [0.91, 0.42, 3.5], [4.26, 8.9, 3.09], [0.32, 4.07, 2.5], [2.33, 5.66, 3.97], [5.66, 8.37, 8.95], [5.05, 6.41, 3.41], [4.34, 5.67, 5.8], [7.38, 4.94, 3.89], [5.82, 3.02, 9.02], [1.34, 6.84, 1.17], [6.94, 7.89, 0.86], [5.32, 8.08, 5.8], [7.72, 5.67, 9.82], [8.3, 8.44, 8.47]], "Zn": [[10.41, 3.29, 0.69], [9.19, 5.85, 5.87], [8.56, 7.73, 2.14], [6.73, 10.15, 3.96], [4.99, 1.31, 2.79], [5.75, 8.0, 2.39], [10.11, 9.53, 8.01], [0.87, 7.96, 6.38], [8.78, 5.33, 0.68], [4.35, 0.11, 5.99]], "Zr": [[6.32, 6.29, 5.08], [1.39, 0.61, 5.49], [7.57, 1.73, 1.05], [0.67, 6.34, 3.06], [1.18, 8.28, 10.32], [9.13, 3.79, 3.36], [3.4, 5.86, 7.79], [7.09, 4.35, 8.23], [6.68, 8.77, 7.16], [3.48, 7.4, 4.64], [2.49, 9.8, 2.92]]}}, "density": {"method": "The volume that VASP's r²SCAN+rVV10 gave after the learned potential's quench.", "known_error": "It was 4% from the measured density (root mean square) in 45 oxide glasses and dense films.", "g_per_cm3": 6.17}, "thermal_conductivity": {"method": "Calculated by the harmonic theory of Allen and Feldman, in r²SCAN+rVV10 without spin, by our plane-wave PAW DFT code. That relaxed the cell's atoms again at its volume, to 0.003 eV/Å, and found its force constants by perturbation theory, at 500 eV and Γ. They were interpolated to 4×4×4 wavevectors, with the long-ranged forces of the Born charges. A mode's diffusivity sums its couplings to the others by the heat flux, and we gave that sum's delta function a Gaussian's standard deviation of 1 meV, which is four spacings of the lower half of the modes. The modes have Bose–Einstein statistics, and the structure is frozen at every temperature. Anharmonicity, the long free paths of sound waves, any electrons' heat and a film's interfaces are left out.", "known_error": "It usually reads low, and it failed its check on films. For about 55 bulk oxide glasses at room temperature, it gave a median 0.8 of the measured value, and 0.65 to 1.1 for eight in ten. About a quarter of those were measured as diffusivities, which we multiplied by our own heat capacities. For 19 oxide and nitride films the median was 0.8 too, but that range was 0.5 to 1.6, and it predicted the changes between one laboratory's films no better than assuming none. In–Zn and In–Ga–Zn oxides read 0.45 to 0.75, and no oxide of Hf or Zr could be checked. Other temperatures are nearly unchecked, and the cold values can be much lower still, as Si₃N₄'s was at 100 K.", "at_300_k_w_per_m_k": 0.888, "along_x_y_and_z_at_300_k_w_per_m_k": [0.871, 0.878, 0.914], "by_temperature_w_per_m_k": {"100 K": 0.466, "150 K": 0.636, "200 K": 0.754, "250 K": 0.833, "300 K": 0.888, "400 K": 0.953, "500 K": 0.987, "600 K": 1.01}}, "dielectric_response": {"method": "Perturbation theory in r²SCAN+rVV10 by our DFT code, on a shifted 2×2×2 mesh, with the ions' part from the harmonic modes at Γ. One soft mode can dominate that part in a cell.", "known_error": "These weren't themselves checked against measurements. In 356 oxide cells both constants were a median 2% above those of a method in VASP, whose static constant erred by about 25% against measured oxides. That one was 1.6 to 1.8 times too high for five of nine films with much La or Zr, and only 0.4 to 0.6 of the four highest measured constants, those of Nb₂O₅, SrTa₂O₆, LaLuO₃ and a bismuth borate.", "electronic_dielectric_constant": 4.45, "static_dielectric_constant": 18.4, "mean_born_charges_e": {"In": 3.26, "O": -2.31, "Zn": 2.19, "Zr": 5.09}}, "run_times": ["r²SCAN+rVV10 relaxation, perturbation theory with a field and Allen–Feldman sums in our DFT code (98 atoms): 508 s on 16 vCPUs (AMD EPYC)."]}